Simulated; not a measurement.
{"formula": "Ba3Au3Sn8", "space_group": "C2/m", "property": "Mössbauer parameters", "of": {"nucleus": "197Au"}, "method": {"name": "r²SCAN", "program": "dft", "known_error": "Those of linear gold(I) were 11 to 38% too small, and those of square-planar gold(III) up to 1.9 mm/s off, most of all where the measured one is near zero."}, "notes": ["Spin–orbit coupling is left out, which can move the gradients at and beside Au and Sn. In our tests it moved some heavy elements' by next to nothing, and Bi's in Bi₂Se₃ by over half.", "The line was fitted to shifts from −1.47 to +2.45 mm/s, so one outside that range may be further off."], "values": {"sites": {"Au1": {"isomer_shift_mm_per_s": null, "quadrupole_splitting_mm_per_s": -2.67, "Vzz_1e21_V_per_m2": -25.0, "asymmetry": 0.17, "Vzz_axis": "at 13° to its shortest bond (to Sn)"}, "Au2": {"isomer_shift_mm_per_s": null, "quadrupole_splitting_mm_per_s": 1.58, "Vzz_1e21_V_per_m2": 14.9, "asymmetry": 0.04, "Vzz_axis": "at 73° to its shortest bond (to Sn)"}}}, "structure": {"cell": {"a": 18.568, "b": 4.622, "c": 10.679, "beta": 114.27}, "sites": [["Ba", "2a", 0, 0, 0], ["Ba", "4i", 0.2789, 0, 0.3088], ["Au", "2c", 0, 0, 0.5], ["Au", "4i", 0.3329, 0, 0.9482], ["Sn", "4i", 0.1242, 0, 0.4291], ["Sn", "4i", 0.1744, 0, 0.9128], ["Sn", "4i", 0.388, 0, 0.7458], ["Sn", "4i", 0.4644, 0, 0.2937]], "relaxed_in": "r²SCAN", "starting_structure": "a calculated one from the Alexandria database"}, "ground_state": {"method": "r²SCAN", "program": "dft", "energy_above_hull_meV_per_atom": 96, "magnetic_order": "none"}, "notes_on_the_results": {"notes": ["The parameters are for atoms at rest. Velocities are for the γ ray of 77.3 keV. The splitting has the sign of eQVzz, for the ground level's tabulated quadrupole moment Q of +547 mb (Stone, IAEA, INDC(NDS)-0833, 2021). A site's number counts its element's sites in the structure's order.", "At Au1 the isomer shift comes out as +2.85 mm/s.", "At Au2 the isomer shift comes out as +3.26 mm/s.", "By Löwdin's projections in the DFT code, Au1's d orbitals hold 9.65 electrons, and dxy + dx²−y² − (dxz + dyz)/2 − dz² is +0.09, with z along the axis of Vzz; Au2's d orbitals hold 9.65 electrons, and dxy + dx²−y² − (dxz + dyz)/2 − dz² is −0.03, with z along the axis of Vzz. These counts move charge from anions to cations, so they compare only between sites with like neighbours, and to about 0.03 electron. A positive imbalance makes Vzz more positive, but uneven p orbitals, which aren't counted, often outweigh it.", "The isomer shift is against a source in Pt, from the density at the nucleus by a straight line that is fitted to the measured shifts of 12 sites. It misses those by nearly a fifth of their range, so the shift isn't given as a value."]}, "run_times": {"this_property": ["r²SCAN single point with electric field gradients (14 atoms, 450 k-points): 34 s on 16 vCPUs (Intel Xeon).", "r²SCAN single point with electric field gradients on a coarser k-mesh as a check (14 atoms, 225 k-points): 58 s on 4 vCPUs (Intel Xeon).", "r²SCAN single point (14 atoms, 225 k-points): 25 s on 16 vCPUs (Intel Xeon).", "Together these used 20 vCPU-minutes."]}}